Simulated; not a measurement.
{"formula": "Ti3Te4", "space_group": "C2/m", "property": "surface energy and work function", "of": {"face": "(2 0 -1)", "termination": "Te, with Te at 0.43 Å and Ti at 0.62 Å beneath it as cut"}, "method": {"name": "r²SCAN+rVV10 on a slab", "program": "dft", "known_error": "In our r²SCAN tests on four faces of Fe and Ni, work functions were 0.25 to 1.0 eV too low, and Fe's mean surface energy matched measurement; other magnets' are untested."}, "notes": ["The slab was started in the crystal's magnetic order, and no other was tried at the face.", "The surface stress is rough: in our test on one face of a metal, it went from 0.8 to 1.9 N/m with the mesh and the thickness.", "The moments are sizes, for each element's outermost atoms, however deep those lie. Each is within a sphere whose radius is about 0.4 of its atom's shortest bond, so a change in that bond at the face changes the value by that alone.", "The cut breaks 7.1 Ti–Te (3.00 Å) bonds per nm², for the two new faces together.", "The slab is bare and stoichiometric. A learned potential (PET-OMat) chose its cut and starting positions, from which r²SCAN+rVV10 relaxed it. A reconstruction may have been missed, and no other thickness was tried.", "The values leave out spin–orbit coupling.", "The remaining notes are on the crystal's structure and ground state.", "r²SCAN+rVV10 can give a metal moments that are too large, or that the real one lacks, and can choose the wrong order."], "caution": "Some of these results are doubtful; see the notes after them.", "values": {"surface_energy_J_per_m2": 0.38, "work_function_eV": 4.43, "tensile_surface_stress_averaged_over_directions_N_per_m": 0.9, "outer_atoms_move_out_from_slab_middle_A": {"Te": 0.05}, "moment_within_spheres_of_topmost_atoms_μB": {"Ti": 0.63}, "their_moment_within_spheres_in_the_crystal_μB": {"Ti": 0.68}}, "structure": {"cell": {"a": 14.508, "b": 3.856, "c": 6.979, "beta": 117.91}, "sites": [["Ti", "2a", 0, 0, 0], ["Ti", "4i", 0.2506, 0, 0.2981], ["Te", "4i", 0.1092, 0, 0.4517], ["Te", "4i", 0.3634, 0, 0.0308]], "relaxed_in": "r²SCAN+rVV10", "starting_structure": "a calculated one from the Materials Project", "slab": {"atoms": 14, "thickness_A": 12.2, "surface_cell": {"a": 3.86, "b": 7.59, "gamma": 75.3}}}, "ground_state": {"method": "r²SCAN+rVV10", "program": "dft", "energy_above_hull_meV_per_atom": 0, "magnetic_order": "ferrimagnetic"}, "notes_on_the_results": {"notes": ["The atoms of so soft a crystal can stay where the learned potential left them, with forces under the limit, so the outer atoms' moves are unsure.", "The remaining notes are on the crystal's structure and ground state.", "Spin–orbit coupling takes the ground state's density of states at the Fermi level from 0.54 to 0.69 per eV per atom."]}, "run_times": {"this_property": ["The learned potential PET-OMat, first guess at the structure, which DFT may not use (7 atoms): 8 s on 4 vCPUs (AMD EPYC).", "The learned potential PET-OMat, screening and relaxations of candidate slabs, 3 runs (at most 96 atoms): from 49 s (1 face) to 3.0 min (15 faces) on 16 vCPUs, summing to 4.8 min.", "r²SCAN+rVV10 relaxation in a fixed cell, 4 runs (spin-polarised, cell with vacuum): from 6.7 min (14 atoms, 50 k-points, 4 steps) to 1.7 h (42 atoms, 16 k-points, 7 steps) on 16 vCPUs, summing to 2.5 h.", "r²SCAN+rVV10 single point, 4 runs (spin-polarised): from 2.2 min (7 atoms, 1,188 k-points) to 3.8 min (7 atoms, 1,320 k-points) on 16 vCPUs (AMD EPYC), summing to 13 min.", "r²SCAN+rVV10 single point, 2 runs (42 atoms, spin-polarised, cell with vacuum): 13 min (40 k-points) and 30 min (36 k-points) on 32 vCPUs (AMD EPYC).", "Together these used 68 vCPU-hours.", "These runs were for 3 cuts of its faces together."]}}